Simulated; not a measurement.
{"formula": "HgCd3Te4", "space_group": "I-42m", "property": "dielectric response", "method": {"name": "r²SCAN perturbation theory for the field, and r²SCAN+rVV10 finite displacements for the vibrations, at 0 K", "program": "dft", "known_error": "In our tests against measurements, in r²SCAN, electronic permittivities of main-group and closed-shell compounds were typically 4% too high (65 crystals), and static ones under 20 were 4% off (85, mostly measured at room temperature)."}, "notes": ["In our tests on crystals that have gaps under 1.5 eV and no Pb or Bi, the electronic permittivity was up to 40% off.", "The indices and the reflectance, at normal incidence, hold well below the gap and above the vibrations, and the polarisability is by Clausius and Mossotti's relation. A single permittivity is a mean over directions, and the single index and the reflectance follow from the mean electronic permittivity. The principal indices are listed lowest first, and the birefringence is their spread.", "Tensors have x along a and y in the plane of a and b, and a Born tensor is that of the atom at its site's listed position, with a row for each direction of the field. An element's sites are numbered in the structure's order.", "The listed frequencies are harmonic, at Γ and transverse, with each degenerate set given once. Stability away from Γ wasn't calculated.", "The static permittivity is for a cell that keeps its shape, so it leaves out any part from a piezoelectric strain.", "The values leave out spin–orbit coupling.", "The remaining notes are on the crystal's structure and ground state.", "Without spin–orbit coupling, a narrow gap in r²SCAN+rVV10 of a compound of Sb, Te, Hg or Tl can be too wide as well as too narrow.", "With spin–orbit coupling a gap in r²SCAN+rVV10 is usually too narrow, so it needn't be nearer the real one than the gap without."], "caution": "Some of these results are doubtful; see the notes after them.", "structure": {"cell": {"a": 6.518, "c": 13.042}, "sites": [["Hg", "2a", 0, 0, 0], ["Cd", "2b", 0, 0, 0.5], ["Cd", "4d", 0, 0.5, 0.25], ["Te", "8i", 0.2494, 0.2494, 0.3747]], "relaxed_in": "r²SCAN+rVV10", "starting_structure": "a calculated one from the Alexandria database"}, "values": {"static_permittivity": 12.9, "electronic_permittivity": 8.69, "ionic_permittivity": 4.23, "refractive_index": 2.95, "principal_refractive_indices": [2.947, 2.95, 2.95], "birefringence": 0.003, "reflectance_below_the_gap": 0.244, "electronic_polarisability_Å3_per_formula_unit": 47.6, "static_permittivity_tensor": [[12.9, 0, 0], [0, 12.9, 0], [0, 0, 12.9]], "electronic_permittivity_tensor": [[8.7, 0, 0], [0, 8.7, 0], [0, 0, 8.68]], "born_charges_e": [{"site": "Hg", "mean": 2.76, "tensor": [[2.76, 0, 0], [0, 2.76, 0], [0, 0, 2.75]]}, {"site": "Cd1", "mean": 2.27, "tensor": [[2.33, 0, 0], [0, 2.33, 0], [0, 0, 2.13]]}, {"site": "Cd2", "mean": 2.25, "tensor": [[2.21, -0.17, 0], [0.17, 2.21, 0], [0, 0, 2.32]]}, {"site": "Te", "mean": -2.38, "tensor": [[-2.38, -0.09, -0.03], [-0.09, -2.38, -0.03], [-0.01, -0.01, -2.38]]}], "infrared_active_frequencies_cm-1": [25, 30, 44, 106, 114, 132, 136, 147, 150, 152], "permittivity_that_each_adds": [0.38, 0.24, 0.09, 0.28, 0.25, 1.58, 0.82, 0.48, 0.0, 0.1], "other_optical_frequencies_cm-1": [42, 122, 123, 130, 155], "highest_polar_longitudinal_frequency_cm-1": 162}, "ground_state": {"method": "r²SCAN+rVV10", "program": "dft", "energy_above_hull_meV_per_atom": 3, "magnetic_order": "none"}, "notes_on_the_results": {"notes": ["The least direct gap is only 0.74 eV in r²SCAN, whose gaps are usually too narrow, so the electronic permittivity and the figures that follow from it may be too large. In our tests r²SCAN's ε∞ was 7% above measurement in GaAs, but 29% in Cu₂O, whose band edge has d states.", "Of the 4.23 that the ions add to the mean permittivity, 1.58 comes from the vibration at 132 cm⁻¹ (kinetic energy 49% Cd and 46% Te), 0.82 from that at 136 cm⁻¹ (61% Cd and 38% Te) and 0.48 from that at 147 cm⁻¹ (59% Te and 40% Cd). The lowest vibration that adds 0.1 or more is at 25 cm⁻¹ (35% Cd, 34% Hg and 31% Te), and adds 0.38. The polar vibrations' mean frequency, weighted by what each adds and taken over inverse squares, is 61 cm⁻¹.", "The lowest optical vibration's kinetic energy is 35% Cd, 34% Hg and 31% Te, and the highest one's 66% Te and 34% Cd."]}, "run_times": {"this_property": ["r²SCAN+rVV10 finite-difference Γ-point phonons with their ground state (8 atoms, 147 k-points): 75 s on 16 vCPUs (Intel Xeon).", "r²SCAN DFPT permittivity and Born charges with their ground state (8 atoms, 147 k-points, 147-point k-mesh for the density and further k-points of its own for the field's response): 2.8 min on 4 vCPUs (Intel Xeon 6975P-C).", "Together these used 31 vCPU-minutes."]}}